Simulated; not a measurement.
{"formula": "Co2MnSi", "space_group": "Fm-3m", "property": "dilute substitutional solute", "of": {"solute": "As"}, "method": {"name": "r²SCAN supercell, relaxed in a fixed cell and corrected for its strain", "program": "dft", "known_error": "In pure non-magnetic metals, plain r²SCAN missed 22 measured heats of solution by 0.13 eV on average and up to 0.5, 32 changes of volume by 0.6 Å³ and up to 3.8, with transition metals' the worst, and 18 bindings with a vacancy by 0.07 eV and up to 0.2, and all three heats at saturation were 0.3 to 0.7 eV too high; no compound was checked; no magnet was checked in this functional."}, "notes": ["One atom of As took the place of one of Si or Mn or Co in a ferromagnetic supercell of 64 atoms that repeats every 9.7 Å, and the atoms were relaxed in the fixed cell. Each of three unlike sites was calculated.", "No site between the atoms was calculated. Each relaxation kept its starting symmetry, so a lower form with less would have been missed. Zero-point motion and the entropy of vibrations are left out.", "The remaining notes are on the crystal's structure and ground state.", "r²SCAN can give a metal moments that are too large, or that the real one lacks, and can choose the wrong order."], "values": {"replaces": "Si", "heat_of_solution_from_its_element_eV": -0.38, "chemical_potential_of_the_replaced_atom_for_that_heat_from_its_element_eV": -1.51, "heat_of_solution_at_saturation_eV": 0.16, "change_of_volume_Å3_per_solute_atom": 3.3}, "structure": {"cell": {"a": 5.584}, "sites": [["Co", "8c", 0.25, 0.25, 0.25], ["Mn", "4a", 0, 0, 0], ["Si", "4b", 0.5, 0.5, 0.5]], "relaxed_in": "r²SCAN", "starting_structure": "a calculated one from the Materials Project"}, "ground_state": {"method": "r²SCAN", "program": "dft", "energy_above_hull_meV_per_atom": 0, "magnetic_order": "ferromagnetic"}, "notes_on_the_results": {"notes": ["Its heat of solution on Si is −0.38 eV, counted from black As (space group Cmce, not its usual form), so dissolving it gives off heat. That is for the growth of the host that favours the solute most, with a chemical potential, counted from the element at 0 K, of −1.51 eV for Si, in equilibrium with solid MnCo₂ from our own calculations. It would be 0.65 eV on Mn and 2.25 eV on Co, in the growth that favours each. So those differences aren't site preferences. In a growth in which the host is poorest in Si, the As prefers the site of Si to that of Mn by 1.59 eV. In a growth in which the host is poorest in Mn, the As prefers the site of Si to that of Mn by 0.49 eV. In a growth in which the host is poorest in Co, the As prefers the site of Si to that of Mn by 0.49 eV. At saturation the heat on Si is 0.16 eV, with chemical potentials, counted from the elements at 0 K, of −0.42 eV for As and −1.38 eV for Si, in equilibrium with elemental Co and solid MnCoAs (structure by analogy). That heat depends on how stable solid MnCoAs really is, for which only a predicted structure was used. The higher that is, the less dissolves.", "Relaxing moves the nearest atoms: 8 Co by 0.02 Å outwards on average; 6 Mn by 0.03 Å outwards on average. By the cell's stress and the host's bulk modulus, each atom of As would swell the crystal by 3.3 Å³, or 31% of a mean atom's volume. The As has next to no moment. It changes the crystal's net moment by +1.00 μB."]}, "run_times": {"this_property": ["Choice of a supercell: 2 s on 16 vCPUs (Intel Xeon).", "r²SCAN single point, 3 runs (4 atoms, 3,456 k-points, spin-polarised): 6 to 8 s each on 4 vCPUs (AMD EPYC), summing to 21 s.", "r²SCAN single point, 3 runs (64 atoms, 6×6×6 k-mesh, spin-polarised): 75 s to 2.8 min each on 16 vCPUs (AMD EPYC), summing to 5.5 min.", "r²SCAN relaxation in a fixed cell, 6 runs (64 atoms, 3×3×3 k-mesh, spin-polarised): from 34 s (3 steps) to 70 s (5 steps) on 16 vCPUs (AMD EPYC), summing to 4.5 min.", "Together these used 2.7 vCPU-hours.", "Its runs, timed or not, include those on the perfect crystal, but not any shared ones behind its elements' energies and its competing phases."]}}